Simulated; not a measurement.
{"series": "Wet etching by water, with 3 further water molecules: B⁻–OSiH₃, with OH or F on the centre", "what_changes": "the number of F groups on the centre", "about": "These values are gathered from the members' own records, and the series may have further members that aren't given here. A pair of members is compared in the methods that have both. The methods disagree on it if two put it in opposite orders, each by more than any stated margin, and it's otherwise too close to tell if one is within that margin. Signs are counted likewise. A percentage is null where the mean size is within the margin. Agreement between methods doesn't show that they're right.", "quantities": [{"quantity": "the free-energy barrier at 25 °C, in kJ/mol, as the largest rise from the separate reactants, their complex or an intermediate", "methods_and_checks": ["Each cluster is a free molecule, whose name gives the bond that breaks after a dash, or as atoms 1 and 2 of its SMILES, and one step's rate isn't a film's etch rate. The functionals' values are def2-TZVPD single points by PySCF 2.15.1, in SMD water unless another continuum is named, on B3LYP-D4's structures, which a learned potential proposed, and with B3LYP-D4's vibrations. Any CCSD(T) is Psi4 1.11's DLPNO, with MP2's correction to the basis limit and ωB97M-V's solvation. The separate reactants are the cluster alone, and the etchant with its waters, each at 1 mol/L but for water, which is pure. Every method's barrier is along the path whose top is the lowest found by ωB97M-V, though it may start from a minimum beside that path, and every method's highest free energy is on that same path, which needn't be the lowest by the other methods. These calculations missed their check against measurements. ωB97M-V's barriers are 13 kJ/mol (17%) off on average for molecules in water, and order 49 of 53 clearly different pairs rightly, but its differences are about as far off as the measured ones are large. Against films' etch rates it's 27 kJ/mol (30%) off for Si, Ge and their compounds, and 44 (54%) too low for metals' oxides. It orders only 24 of 35 clear pairs of films rightly, and wrongly makes nitride faster than silica in dilute HF, and Ge slower than Si in H₂O₂."], "members": [{"member": "[B(OH)₃–OSiH₃]⁻", "note": "Dissociative.", "ωB97M-V": 41.7, "PBE0-D3(BJ)": 38.1, "r²SCAN-D4": 34.8, "LC-ωPBE-D3(BJ)": 46.1, "CCSD(T)": 45.2, "ωB97M-V in C-PCM": 39.0}, {"member": "[B(OH)₂F–OSiH₃]⁻", "note": "Dissociative.", "ωB97M-V": 64.5, "PBE0-D3(BJ)": 58.7, "r²SCAN-D4": 49.5, "LC-ωPBE-D3(BJ)": 72.1, "CCSD(T)": 67.9, "ωB97M-V in C-PCM": 55.3}, {"member": "[B(OH)F₂–OSiH₃]⁻", "note": "Dissociative. Its record lists a doubt.", "ωB97M-V": 108.3, "PBE0-D3(BJ)": 97.8, "r²SCAN-D4": 90.6, "LC-ωPBE-D3(BJ)": 113.6, "CCSD(T)": 110.0, "ωB97M-V in C-PCM": 104.8}, {"member": "[BF₃–OSiH₃]⁻", "note": "Direct.", "ωB97M-V": 158.0, "PBE0-D3(BJ)": 161.5, "r²SCAN-D4": 147.1, "LC-ωPBE-D3(BJ)": 171.0, "CCSD(T)": 159.4, "ωB97M-V in C-PCM": 163.2}], "agreement": {"margin": 4.0, "all methods": {"on_each_member's_sign": {"agree": 4, "disagree": 0}, "on_each_pair's_order": {"agree": 6, "disagree": 0}}, "PBE0-D3(BJ) against ωB97M-V": {"on_each_member's_sign": {"agree": 4, "disagree": 0}, "on_each_pair's_order": {"agree": 6, "disagree": 0}, "mean_difference": -4.1, "mean_absolute_difference_as_percent_of_the_mean_size": 6.3, "mean_absolute_difference_in_changes_between_members_as_percent_of_their_mean_size": 11.3}, "r²SCAN-D4 against ωB97M-V": {"on_each_member's_sign": {"agree": 4, "disagree": 0}, "on_each_pair's_order": {"agree": 6, "disagree": 0}, "mean_difference": -12.6, "mean_absolute_difference_as_percent_of_the_mean_size": 13.6, "mean_absolute_difference_in_changes_between_members_as_percent_of_their_mean_size": 9.3}, "LC-ωPBE-D3(BJ) against ωB97M-V": {"on_each_member's_sign": {"agree": 4, "disagree": 0}, "on_each_pair's_order": {"agree": 6, "disagree": 0}, "mean_difference": 7.57, "mean_absolute_difference_as_percent_of_the_mean_size": 8.1, "mean_absolute_difference_in_changes_between_members_as_percent_of_their_mean_size": 7.2}, "CCSD(T) against ωB97M-V": {"on_each_member's_sign": {"agree": 4, "disagree": 0}, "on_each_pair's_order": {"agree": 6, "disagree": 0}, "mean_difference": 2.5, "mean_absolute_difference_as_percent_of_the_mean_size": 2.7, "mean_absolute_difference_in_changes_between_members_as_percent_of_their_mean_size": 2.0}, "ωB97M-V in C-PCM against ωB97M-V": {"on_each_member's_sign": {"agree": 4, "disagree": 0}, "on_each_pair's_order": {"agree": 6, "disagree": 0}, "mean_difference": -2.55, "mean_absolute_difference_as_percent_of_the_mean_size": 5.5, "mean_absolute_difference_in_changes_between_members_as_percent_of_their_mean_size": 11.2}}}, {"quantity": "the path's highest free energy above the separate reactants at 25 °C, in kJ/mol", "methods_and_checks": ["Each cluster is a free molecule, whose name gives the bond that breaks after a dash, or as atoms 1 and 2 of its SMILES, and one step's rate isn't a film's etch rate. The functionals' values are def2-TZVPD single points by PySCF 2.15.1, in SMD water unless another continuum is named, on B3LYP-D4's structures, which a learned potential proposed, and with B3LYP-D4's vibrations. Any CCSD(T) is Psi4 1.11's DLPNO, with MP2's correction to the basis limit and ωB97M-V's solvation. The separate reactants are the cluster alone, and the etchant with its waters, each at 1 mol/L but for water, which is pure. Every method's barrier is along the path whose top is the lowest found by ωB97M-V, though it may start from a minimum beside that path, and every method's highest free energy is on that same path, which needn't be the lowest by the other methods. These calculations missed their check against measurements. ωB97M-V's barriers are 13 kJ/mol (17%) off on average for molecules in water, and order 49 of 53 clearly different pairs rightly, but its differences are about as far off as the measured ones are large. Against films' etch rates it's 27 kJ/mol (30%) off for Si, Ge and their compounds, and 44 (54%) too low for metals' oxides. It orders only 24 of 35 clear pairs of films rightly, and wrongly makes nitride faster than silica in dilute HF, and Ge slower than Si in H₂O₂."], "members": [{"member": "[B(OH)₃–OSiH₃]⁻", "ωB97M-V": 41.7, "PBE0-D3(BJ)": 35.2, "r²SCAN-D4": 27.6, "LC-ωPBE-D3(BJ)": 46.1, "CCSD(T)": 45.2, "ωB97M-V in C-PCM": 31.8}, {"member": "[B(OH)₂F–OSiH₃]⁻", "ωB97M-V": 64.5, "PBE0-D3(BJ)": 58.7, "r²SCAN-D4": 49.5, "LC-ωPBE-D3(BJ)": 72.1, "CCSD(T)": 67.9, "ωB97M-V in C-PCM": 54.7}, {"member": "[B(OH)F₂–OSiH₃]⁻", "ωB97M-V": 108.3, "PBE0-D3(BJ)": 97.8, "r²SCAN-D4": 90.6, "LC-ωPBE-D3(BJ)": 113.6, "CCSD(T)": 110.0, "ωB97M-V in C-PCM": 104.8}, {"member": "[BF₃–OSiH₃]⁻", "ωB97M-V": 158.0, "PBE0-D3(BJ)": 161.5, "r²SCAN-D4": 147.1, "LC-ωPBE-D3(BJ)": 171.0, "CCSD(T)": 159.4, "ωB97M-V in C-PCM": 163.2}], "agreement": {"margin": 4.0, "all methods": {"on_each_member's_sign": {"agree": 4, "disagree": 0}, "on_each_pair's_order": {"agree": 6, "disagree": 0}}, "PBE0-D3(BJ) against ωB97M-V": {"on_each_member's_sign": {"agree": 4, "disagree": 0}, "on_each_pair's_order": {"agree": 6, "disagree": 0}, "mean_difference": -4.82, "mean_absolute_difference_as_percent_of_the_mean_size": 7.1, "mean_absolute_difference_in_changes_between_members_as_percent_of_their_mean_size": 10.9}, "r²SCAN-D4 against ωB97M-V": {"on_each_member's_sign": {"agree": 4, "disagree": 0}, "on_each_pair's_order": {"agree": 6, "disagree": 0}, "mean_difference": -14.4, "mean_absolute_difference_as_percent_of_the_mean_size": 15.5, "mean_absolute_difference_in_changes_between_members_as_percent_of_their_mean_size": 5.4}, "LC-ωPBE-D3(BJ) against ωB97M-V": {"on_each_member's_sign": {"agree": 4, "disagree": 0}, "on_each_pair's_order": {"agree": 6, "disagree": 0}, "mean_difference": 7.57, "mean_absolute_difference_as_percent_of_the_mean_size": 8.1, "mean_absolute_difference_in_changes_between_members_as_percent_of_their_mean_size": 7.2}, "CCSD(T) against ωB97M-V": {"on_each_member's_sign": {"agree": 4, "disagree": 0}, "on_each_pair's_order": {"agree": 6, "disagree": 0}, "mean_difference": 2.5, "mean_absolute_difference_as_percent_of_the_mean_size": 2.7, "mean_absolute_difference_in_changes_between_members_as_percent_of_their_mean_size": 2.0}, "ωB97M-V in C-PCM against ωB97M-V": {"on_each_member's_sign": {"agree": 4, "disagree": 0}, "on_each_pair's_order": {"agree": 6, "disagree": 0}, "mean_difference": -4.5, "mean_absolute_difference_as_percent_of_the_mean_size": 7.6, "mean_absolute_difference_in_changes_between_members_as_percent_of_their_mean_size": 13.1}}}, {"quantity": "the free energy of the whole reaction with the neutral reagent, between separate molecules with no explicit water at 25 °C, in kJ/mol", "methods_and_checks": ["Each cluster is a free molecule, whose name gives the bond that breaks after a dash, or as atoms 1 and 2 of its SMILES, and one step's rate isn't a film's etch rate. The functionals' values are def2-TZVPD single points by PySCF 2.15.1, in SMD water unless another continuum is named, on B3LYP-D4's structures, which a learned potential proposed, and with B3LYP-D4's vibrations. Any CCSD(T) is Psi4 1.11's DLPNO, with MP2's correction to the basis limit and ωB97M-V's solvation. The separate reactants are the cluster alone, and the etchant with its waters, each at 1 mol/L but for water, which is pure.", "Against eight measured equilibria, ωB97M-V's net reactions are 28 kJ/mol (109%) too favourable for the four in which HF replaces a borate's OH, and 6 (47%) off on average for the rest."], "members": [{"member": "[B(OH)₃–OSiH₃]⁻", "ωB97M-V": 7.0, "PBE0-D3(BJ)": 5.8, "r²SCAN-D4": 7.7, "LC-ωPBE-D3(BJ)": 6.3, "CCSD(T)": 7.4, "ωB97M-V in C-PCM": 11.4}, {"member": "[B(OH)₂F–OSiH₃]⁻", "ωB97M-V": 6.8, "PBE0-D3(BJ)": 5.8, "r²SCAN-D4": 7.7, "LC-ωPBE-D3(BJ)": 6.5, "CCSD(T)": 7.3, "ωB97M-V in C-PCM": 9.4}, {"member": "[B(OH)F₂–OSiH₃]⁻", "ωB97M-V": 5.6, "PBE0-D3(BJ)": 4.5, "r²SCAN-D4": 6.3, "LC-ωPBE-D3(BJ)": 4.6, "CCSD(T)": 6.3, "ωB97M-V in C-PCM": 9.2}, {"member": "[BF₃–OSiH₃]⁻", "ωB97M-V": 2.9, "PBE0-D3(BJ)": 1.7, "r²SCAN-D4": 3.6, "LC-ωPBE-D3(BJ)": 2.0, "CCSD(T)": 3.3, "ωB97M-V in C-PCM": 5.2}], "agreement": {"margin": 4.0, "all methods": {"on_each_member's_sign": {"agree": 3, "disagree": 0, "too_close_to_tell": 1}, "on_each_pair's_order": {"agree": 1, "disagree": 0, "too_close_to_tell": 5}}, "PBE0-D3(BJ) against ωB97M-V": {"on_each_member's_sign": {"agree": 3, "disagree": 0, "too_close_to_tell": 1}, "on_each_pair's_order": {"agree": 1, "disagree": 0, "too_close_to_tell": 5}, "mean_difference": -1.12, "mean_absolute_difference_as_percent_of_the_mean_size": 20.2, "mean_absolute_difference_in_changes_between_members_as_percent_of_their_mean_size": null}, "r²SCAN-D4 against ωB97M-V": {"on_each_member's_sign": {"agree": 3, "disagree": 0, "too_close_to_tell": 1}, "on_each_pair's_order": {"agree": 1, "disagree": 0, "too_close_to_tell": 5}, "mean_difference": 0.75, "mean_absolute_difference_as_percent_of_the_mean_size": 13.5, "mean_absolute_difference_in_changes_between_members_as_percent_of_their_mean_size": null}, "LC-ωPBE-D3(BJ) against ωB97M-V": {"on_each_member's_sign": {"agree": 3, "disagree": 0, "too_close_to_tell": 1}, "on_each_pair's_order": {"agree": 1, "disagree": 0, "too_close_to_tell": 5}, "mean_difference": -0.725, "mean_absolute_difference_as_percent_of_the_mean_size": 13.0, "mean_absolute_difference_in_changes_between_members_as_percent_of_their_mean_size": null}, "CCSD(T) against ωB97M-V": {"on_each_member's_sign": {"agree": 3, "disagree": 0, "too_close_to_tell": 1}, "on_each_pair's_order": {"agree": 1, "disagree": 0, "too_close_to_tell": 5}, "mean_difference": 0.5, "mean_absolute_difference_as_percent_of_the_mean_size": 9.0, "mean_absolute_difference_in_changes_between_members_as_percent_of_their_mean_size": null}, "ωB97M-V in C-PCM against ωB97M-V": {"on_each_member's_sign": {"agree": 3, "disagree": 0, "too_close_to_tell": 1}, "on_each_pair's_order": {"agree": 1, "disagree": 0, "too_close_to_tell": 5}, "mean_difference": 3.23, "mean_absolute_difference_as_percent_of_the_mean_size": 57.8, "mean_absolute_difference_in_changes_between_members_as_percent_of_their_mean_size": null}}}]}